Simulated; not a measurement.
{"step": "AlCpCl2* → AlCpCl* + Cl*", "abbreviations": {"Cp": "cyclopentadienyl, C5H5"}, "face": "γ-TiAl(110)", "about": "Part of a network of reactions for the thermal atomic layer deposition of TiAl on itself. The slab was cut from the crystal at rev-vdW-DF2's lattice (a = 2.808, c = 4.064 Å), and is 8.4 Å thick, with its lowest 57% of atoms held and Al outermost. Its indices are those of the usual four-atom cell, whose a is √2 times that one. In rev-vdW-DF2 it had the lowest surface energy, by only 1 to 3%, of 8 endings of 5 low-index faces that aren't polar, each in its smallest cell, at chemical potentials midway between those of the film's equilibria with its two neighbouring solids. In rev-vdW-DF2's tests of this slab with Cl, CO and an adatom, a finer k-mesh than the energies' moved an energy of adsorption by up to 0.02 eV (1.3%), a wider cell (where the site was the same) by 0.02 eV (1.4%), and more held layers by 0.09 eV (6.0%), where the percentages are of those energies' mean size. The film is taken to be this form of the crystal, though it may grow in another, or be amorphous. The clean slab has no moment in rev-vdW-DF2, but r²SCAN+rVV10 has a magnetic state that is 5 meV an atom lower, which isn't used.", "method": "Plane-wave PAW DFT in our DFT code. rev-vdW-DF2 made the structures and vibrations, from starts that learned potentials proposed, and r²SCAN+rVV10, optB88-vdW and RPBE are single points on those structures. optB88-vdW is close kin to rev-vdW-DF2, so their agreement shows little, and RPBE has no dispersion, so it binds large fragments too weakly. A star marks what is adsorbed. Each fragment is alone in its cell on a clean face, where a film that grows is crowded and rough. Energies are electronic, with no zero-point energy unless they say so. The slab is Al48Ti36, with its lowest 48 atoms held, in a cell of 1.37 nm² by 25 Å, with a dipole correction. Its k-mesh is 2×2 shifted for structures and 3×3 for energies, which are extrapolated from a Gaussian smearing of 0.2 eV. Each energy had a search for lower electronic states. rev-vdW-DF2's also tested for a magnet, and the other methods have spin only where it found one. Wavenumbers are with the slab held still, so by the reduced mass the stretch of a bond to one of its atoms is too low, by up to about half where that atom is much the lighter. Reactants and products are each at their lowest found, and apart, from runs that aren't among those timed here. Free molecules and solids were relaxed in rev-vdW-DF2 too, in cells and meshes of their own, and each method has one cutoff for them and the slab. Atoms count as bonded within 1.22 times the sum of their covalent radii plus 0.1 Å, and hollows of different stacking aren't told apart.", "search": "The learned potential PET-MAD began 18 scans and 40 guesses with the bonds half made, and refined the lowest, which it also tried at 24 other places. Another learned potential climbed from 32 copies of the lowest tops. DFT tried 3 of the lowest paths, and a lower one may exist. Moves between sites and conformers are taken to be faster than the step. One calculator jumped between all these structures, which is the likely cause of any warning on its trajectory's energy.", "known_errors": ["Against 15 barriers of small molecules on Ru, Rh, Ir and NiAl, derived from measurements (three are those of functionals that match molecular beams, one of them RPBE), the mean absolute error was 0.41 eV (46% of the mean size) in rev-vdW-DF2, 0.50 (55%) in r²SCAN+rVV10, 0.35 (39%) in optB88-vdW and 0.16 (18%) in RPBE. On average rev-vdW-DF2 put the 7 from the gas 0.56 eV (77%) too low, the 5 splittings on the surface 0.29 eV (31%) too low and the 3 recombinations 0.28 eV (22%) too high. In rev-vdW-DF2, 29 differences between them of over 0.2 eV (0.87 on average) were 58% off, and 86% had the right sign. So rev-vdW-DF2 missed our pass mark (0.2 eV and 25%, with differences under 50% off and 85% right in sign). RPBE met it. Trends between faces are barely tested. No measured case had a halogen, a precursor or a large ligand, or was on Mo or a silicide.", "In all 26 whole reactions that were checked against tabulated enthalpies (of metal halides, carbonyls and RuO₄), all four methods put the way from the gaseous precursor to the film too far uphill, by a mean 1.6 to 1.9 eV a molecule (47% to 57% of the mean size). Their spread doesn't show this error, and how it's shared among the steps is unknown.", "A random 162 steps were searched again on PET-MAD alone, about three times as hard and from another seed. In rev-vdW-DF2 its top was over 0.1 eV lower (about 14% of a typical barrier) in 24, and that much higher in 11. Only 10 of the lower ones were converged saddles that lead to the products, and those were at most 0.5 eV lower.", "As a test of the program alone, VASP made r²SCAN+rVV10 single points on the same structures for 1099 steps of smaller fragments without spin. Its barriers differed from our DFT code's by a mean 0.004 eV (0.6% of their mean size), and by at most 0.03."], "outcome": "The top is a saddle that was converged on DFT's forces, with a negative curvature along its mode. DFT relaxations from its two sides gave the structures before and after it. Those could stop at 0.05 eV/Å, so either may be a shelf and no true minimum.", "top_above_the_reactants_eV": {"rev-vdW-DF2": 0.14, "r²SCAN+rVV10": 0.17, "optB88-vdW": 0.14, "RPBE": 0.11, "range": "0.06 eV, 43% of their mean size (0.03 eV without RPBE)"}, "top_above_the_free_molecule_eV": {"rev-vdW-DF2": -1.9, "r²SCAN+rVV10": -1.85, "optB88-vdW": -1.92, "RPBE": -0.71, "range": "1.21 eV, 76% of their mean size (0.07 eV without RPBE)", "signs": "agree"}, "reaction_energy_eV": {"rev-vdW-DF2": 0.16, "r²SCAN+rVV10": 0.19, "optB88-vdW": 0.17, "RPBE": 0.07, "range": "0.12 eV, 81% of their mean size (0.03 eV without RPBE)", "signs": "agree"}, "rates": {"about": "By transition-state theory, at kT/h over the highest in free energy of the top and the two sides, with no tunnelling, diffusion or count of equivalent paths. Where two fragments meet, a constant is per site, and is to be multiplied by both coverages. The adsorbate's atoms vibrate harmonically on a rigid slab, with imaginary modes and those under 50 cm⁻¹ raised to that, which understates the entropy of what is loosely bound.", "°C": [200, 300, 400], "forward": {"rev-vdW-DF2_zero_point_change_to_the_top_eV": -0.01, "rev-vdW-DF2_prefactor_over_the_top_at_300_°C_per_s": "5.5e+12", "log10_rate_constant_per_s": {"rev-vdW-DF2": [11.4, 11.7, 11.8], "r²SCAN+rVV10": [11.0, 11.3, 11.6], "optB88-vdW": [11.4, 11.7, 11.8], "RPBE": [11.6, 11.8, 12.0], "range": [0.6, 0.5, 0.4], "range_without_RPBE": [0.4, 0.4, 0.2]}}, "backward": {"rev-vdW-DF2_zero_point_change_to_the_top_eV": 0.0, "rev-vdW-DF2_prefactor_over_the_top_at_300_°C_per_s": "1.7e+12", "log10_rate_constant_per_s": {"rev-vdW-DF2": [12.5, 12.4, 12.4], "r²SCAN+rVV10": [12.5, 12.4, 12.4], "optB88-vdW": [12.6, 12.6, 12.5], "RPBE": [11.7, 11.8, 11.9], "range": [0.9, 0.8, 0.6], "range_without_RPBE": [0.1, 0.2, 0.1]}}, "from_the_gas": {"about": "Of an ideal gas that is trapped at every collision, and then either leaves or takes this step, on 15 sites a nm².", "collisions_per_site_and_s_at_10_Pa": [6300.0, 5700.0, 5300.0], "log10_chance_per_collision": {"rev-vdW-DF2": [0.0, 0.0, 0.0], "r²SCAN+rVV10": [0.0, 0.0, 0.0], "optB88-vdW": [0.0, 0.0, 0.0], "RPBE": [0.0, 0.0, -0.2], "range": [0.0, 0.0, 0.2], "range_without_RPBE": [0.0, 0.0, 0.0]}}}, "in_rev-vdW-DF2": {"apart": {"AlCpCl2*": "Al to 4 Al and 1 Ti; Cl to 1 Al (×2)", "AlCpCl*": "Al to 4 Al and 1 Ti; Cl to 1 Al", "Cl*": "Cl to 2 Al"}, "along_the_path": {"before": {"eV_against_the_top_on_the_structures_mesh": -0.13, "parting_Al1–Cl13_Å": 2.42, "bonded": "Al to 4 Al and 1 Ti; Cl to 1 Al (×2)"}, "top": {"eV_against_the_top_on_the_structures_mesh": 0.0, "parting_Al1–Cl13_Å": 3.33, "bonded": "Al to 4 Al and 1 Ti; Cl to 1 Al (×2)"}, "after": {"eV_against_the_top_on_the_structures_mesh": -0.05, "parting_Al1–Cl13_Å": 3.66, "bonded": "Al to 4 Al and 1 Ti; Cl to 1 Al; Cl to 2 Al"}}, "at_the_top": {"bonds_to_the_slab_Å": {"Al1–Ti(s)": [2.58], "Al1–Al(s)": [2.76, 2.84, 2.88, 3.01], "Cl12–Al(s)": [2.42], "Cl13–Al(s)": [2.29]}, "own_bonds_Å": {"Al1–C4": 2.11, "C2–C4": 1.44, "Al1–C6": 2.54, "C4–C6": 1.45, "C6–C8": 1.4, "C2–C10": 1.4, "C8–C10": 1.43, "Al1–Cl12": 2.37}, "bader_charge_e": -1.56, "bader_charges_e": {"Al1": 0.83, "C2": -0.11, "C4": -0.46, "C6": -0.14, "C8": -0.1, "C10": -0.17, "Cl12": -0.87, "Cl13": -0.83}, "work_function_eV": {"clean": 4.29, "with_it": 4.38}, "d_band_centre_of_the_bonded_atoms_when_clean_eV": 1.13, "largest_move_of_a_slab_atom_Å": 0.19, "wavenumbers_cm-1": "45i 42 60 70 76 86 119 132 150 176 191 205 233 302 397 582 606 741 763 772 820 823 858 875 975 999 1044 1053 1104 1236 1321 1362 1400 1445 3097 3113 3121 3131 3138", "structure_Å": "Al1 0.00 0.00 1.37; C2 1.71 -1.69 2.84; H3 1.39 -2.73 2.84; C4 0.86 -0.58 3.20; H5 -0.05 -0.69 3.80; C6 1.70 0.60 3.17; H7 1.38 1.61 3.45; C8 2.97 0.22 2.74; H9 3.83 0.89 2.61; C10 2.98 -1.19 2.54; H11 3.85 -1.79 2.28; Cl12 -1.68 1.27 2.47; Cl13 -2.00 -2.53 2.21; Ti(s) 0.07 -0.20 -1.20; Al(s) 2.17 -1.63 0.07; Al(s) -2.03 -1.61 0.11; Al(s) 2.20 1.20 0.04; Al(s) -2.11 1.24 0.09"}}, "notes": ["No barrier was sought between the gas and its adsorbed state.", "In optB88-vdW the top lies below the reactants or the products, so the barrier is only the rise to the higher of those."], "run_times": ["a search for a fragment's poses with the learned potential PET-MAD (97 atoms): 1,547 s on 16 vCPUs (Intel Xeon).", "a search for a step's saddles with the learned potential PET-MAD (97 atoms): 916 s on 16 vCPUs (Intel Xeon).", "rev-vdW-DF2 search for a saddle and its ends in our DFT code, with the learned potential PET-MAD choosing the steps, 2 runs (97 atoms): 363 to 655 s each on 16 vCPUs (AMD EPYC, Intel Xeon).", "rev-vdW-DF2 relaxation of a slab in our DFT code (84 atoms): 24 s on 16 vCPUs (AMD EPYC).", "rev-vdW-DF2 single point on a slab in our DFT code, with a search for lower electronic states, 3 runs (84 to 97 atoms): 22 to 487 s each on 16 vCPUs (AMD EPYC, Intel Xeon).", "r²SCAN+rVV10 single point on a slab in our DFT code, with a search for lower electronic states, 2 runs (84 to 97 atoms): 85 to 130 s each on 16 vCPUs (AMD EPYC).", "optB88-vdW single point on a slab in our DFT code, with a search for lower electronic states, 2 runs (84 to 97 atoms): 35 to 121 s each on 16 vCPUs (AMD EPYC, Intel Xeon).", "RPBE single point on a slab in our DFT code, with a search for lower electronic states, 2 runs (84 to 97 atoms): 26 to 129 s each on 16 vCPUs (AMD EPYC, Intel Xeon).", "searches for saddles and their ends with a learned potential, and not DFT (97 atoms): 8 s on one shared H100.", "rev-vdW-DF2 force constants of an adsorbate by finite differences in our DFT code, 3 runs (97 atoms): 411 to 1,529 s each on 16 vCPUs (AMD EPYC, Intel Xeon)."]}